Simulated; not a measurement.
{"formula": "NiP2TeO8", "space_group": "P2_1/m", "property": "electric field gradients and quadrupole couplings", "method": {"name": "r²SCAN+U (U = 2.4 eV on Ni)", "program": "our DFT code", "known_error": "In our tests on 74 crystals, none a known magnet or with a U, 83 quadrupole couplings lay typically 10% from the measured ones, but small ones can be far off, and in four salts with nearly degenerate d orbitals Fe's Mössbauer splittings were mostly 1.6 to 3 times too large."}, "notes": ["The gradients are for atoms at rest. Vzz is the tensor's principal value of largest size. A coupling is the size of eQVzz/h, for the isotope's tabulated quadrupole moment Q (Stone, IAEA, INDC(NDS)-0833, 2021). A site's number counts its element's sites in the structure's order.", "Spin–orbit coupling is left out, which can move the gradients at and beside Te. In our tests it moved some heavy elements' by next to nothing, and Bi's in Bi₂Se₃ by over half.", "The gradient at Ni is less sure than the known error says. In our repeats of gradients over 0.3 × 10²¹ V/m² that passed our other checks, our DFT code's and VASP's sizes differed by over a quarter at 17 of 48 sites of Ni and 12 of 44 of Ir, against 4% of all others.", "The gradients are those of the magnetic state, whose order, uneven filling of the orbitals or slight distortion can give a site a gradient or an asymmetry that the structure's symmetry forbids. Where it makes a site's atoms differ, the largest is given. An NQR line leaves out the hyperfine field of that order, which would split it.", "The remaining notes are on the crystal's structure and ground state.", "In our tests on oxides of divalent Mn or Ni, the gap in r²SCAN with a U was mostly too narrow, by up to 1.8 eV.", "r²SCAN+U can choose the wrong magnetic order, or give one to a crystal that really has none."], "caution": "Some of these results are doubtful; see the notes after them.", "structure": {"cell": {"a": 4.78, "b": 6.36, "c": 9.7, "beta": 99.82}, "sites": [["Ni", "2e", 0.155, 0.25, 0.2175], ["P", "2e", 0.7419, 0.25, 0.4068], ["P", "2e", 0.8329, 0.25, 0.8921], ["Te", "2e", 0.2864, 0.25, 0.6808], ["O", "2e", 0.1446, 0.25, 0.8519], ["O", "2e", 0.4232, 0.25, 0.3981], ["O", "2e", 0.8715, 0.25, 0.5628], ["O", "2e", 0.8782, 0.25, 0.0478], ["O", "4f", 0.1449, 0.5661, 0.6731], ["O", "4f", 0.3308, 0.5575, 0.1779]], "relaxed_in": "r²SCAN+U (U = 2.4 eV on Ni)", "starting_structure": "a calculated one from the Materials Project"}, "values": {"sites": {"Ni": {"Vzz_1e21_V_per_m2": -10.7, "asymmetry": 0.03, "isotope": "61Ni", "quadrupole_coupling_size_MHz": 42.0, "highest_NQR_line_MHz": 21.0}, "P1": {"Vzz_1e21_V_per_m2": -2.16, "asymmetry": 0.41}, "P2": {"Vzz_1e21_V_per_m2": 5.27, "asymmetry": 0.69}, "Te": {"Vzz_1e21_V_per_m2": -39.3, "asymmetry": 0.22}, "O1": {"Vzz_1e21_V_per_m2": 14.8, "asymmetry": 0.52, "Vzz_axis": "at 29° to its shortest bond (to P)", "isotope": "17O", "quadrupole_coupling_size_MHz": 9.13, "highest_NQR_line_MHz": 2.61}, "O2": {"Vzz_1e21_V_per_m2": 8.3, "asymmetry": 0.39, "Vzz_axis": "towards a neighbouring P", "isotope": "17O", "quadrupole_coupling_size_MHz": 5.14, "highest_NQR_line_MHz": 1.5}, "O3": {"Vzz_1e21_V_per_m2": 11.7, "asymmetry": 0.55, "Vzz_axis": "at 18° to its shortest bond (to P)", "isotope": "17O", "quadrupole_coupling_size_MHz": 7.24, "highest_NQR_line_MHz": 2.06}, "O4": {"Vzz_1e21_V_per_m2": 10.0, "asymmetry": 0.22, "Vzz_axis": "towards a neighbouring P", "isotope": "17O", "quadrupole_coupling_size_MHz": 6.2, "highest_NQR_line_MHz": 1.84}, "O5": {"Vzz_1e21_V_per_m2": -10.1, "asymmetry": 0.85, "Vzz_axis": "at 87° to its shortest bond (to P)", "isotope": "17O", "quadrupole_coupling_size_MHz": 6.22, "highest_NQR_line_MHz": 1.69}, "O6": {"Vzz_1e21_V_per_m2": -8.45, "asymmetry": 0.87, "Vzz_axis": "at 87° to its shortest bond (to P)", "isotope": "17O", "quadrupole_coupling_size_MHz": 5.23, "highest_NQR_line_MHz": 1.41}}}, "ground_state": {"method": "r²SCAN+U", "program": "our DFT code", "energy_above_hull_meV_per_atom": 48, "magnetic_order": "antiferromagnetic"}, "notes_on_the_results": {"notes": ["By Löwdin's projections, O1's p orbital along the axis of Vzz holds 1.44 electrons, and the two across it 1.81 each on average; O3's p orbital along the axis of Vzz holds 1.51 electrons, and the two across it 1.80 each on average; O5's p orbital along the axis of Vzz holds 1.85 electrons, and the two across it 1.63 each on average. These counts move charge from anions to cations, so they compare only between sites with like neighbours, and to about 0.03 electron. In our tests such counts followed large changes of a gradient, but not always those of about 10%.", "Where the asymmetry is near 1, Vzz's sign and axis say little.", "The remaining notes are on the crystal's structure and ground state.", "The crystal's relaxation moved far from the starting structure."]}, "run_times": {"this_property": ["Our DFT code, r²SCAN+U single point with electric field gradients (48 atoms, 72 k-points, spin-polarised): 2.6 min on 16 vCPUs (AMD EPYC).", "Our DFT code, r²SCAN+U single point (48 atoms, 72 k-points, spin-polarised): 2.8 min on 16 vCPUs (AMD EPYC).", "Together these used 87 vCPU-minutes."]}}